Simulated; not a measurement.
{"material": "amorphous SiO₂/largely crystalline HfO₂ with an oxide layer of 75% Sr and 25% Al", "family": "dipole layers between amorphous silica and largely crystalline hafnia", "design": {"dopant": "Al", "codopant": "Sr", "share": 75}, "added_cations_1e14_per_cm2": {"Al": 1.81, "Sr": 5.44}, "method": "Learned potentials made this structure. NEP89 quenched the two films, and PET-MAD relaxed them, and then, with every mass set to 25 u, melted the middle of the stack at 5000 K, held it at 3200 K for 4.5 ps, cooled it to 1400 K in 9 ps and then to 100 K, and relaxed it. r²SCAN at 500 eV (PAW, Γ point, dipole correction) then relaxed it for up to 12 steps, towards 0.12 eV/Å. Atoms tagged 0 stayed where the potentials put them, and those tagged 2 moved as one body. The undoped stacks' and crystalline oxides' values were calculated beforehand in the DFT code, with the same PAW files. A threshold shift is the vacuum step of a blank, which is the same stack with a layer of HfO₂, less this stack's.", "check_against_measurements": "This method missed its check: for six elements, differences between mean shifts were 0.32 V off, where 0.25 was allowed and predicting no change gives 0.44. That supports a large change's direction, and not its size. The other quantities are unchecked. Measured with Al alone, in other stacks: +40 mV for each 10¹⁴/cm² (Suarez-Segovia et al., IEEE Electron Device Letters), and +0.12 V for 0.56 nm of its oxide (Zheng et al., IEEE Transactions on Electron Devices, 2022). Measured with Sr alone, in other stacks: the most negative of five caps of unknown dose (Kirsch et al., Applied Physics Letters, 2008), whose shifts were 0.25 to 0.6 V in size (Sivasubramani et al., VLSI Symposium 2007).", "limits": "There is no silicon channel, gate metal or fixed charge, and the layer was put at the interface by hand. The potentials have no explicit long-range electrostatics. PET-MAD's energies favour large dipoles more than r²SCAN's do, so it probably exaggerates differences between layers. The slab's free faces can set its gap. The melt's height is fixed by an assumed volume for each oxide, which the added thickness mostly repeats.", "note": "This is one small glass. Its step scatters from glass to glass by 0.6 to 1.2 V, depending on the layer, so only the mean of many is a prediction. A state's shares are as the DFT code divides it among the atoms, and another division would give other shares.", "zero_of_the_shifts": "The blank only adds HfO₂ to HfO₂, which should shift nothing, yet its vacuum step lies 0.26 ± 0.05 V from that of the stack with no layer, for an unknown cause. So the zero of these shifts is unsure by about that much, and those from the blank were mostly more negative than the measured ones.", "threshold_shift_of_all_cells_V": {"mean": -0.864, "standard_error": 0.083, "cells": 128, "mean_from_the_stack_with_no_layer": -0.599}, "r2SCAN": {"vacuum_step_hafnia_less_silica_eV": -1.192, "slab_gap_eV": 3.659, "highest_filled_state_shares": {"O": 0.94, "Si": 0.01, "Hf": 0.01, "Sr": 0.03, "Al": 0.02}, "lowest_empty_state_shares": {"O": 0.41, "Si": 0.0, "Hf": 0.59, "Sr": 0.0, "Al": 0.0}, "threshold_shift_V": -0.488, "largest_force_left_eV_per_angstrom": 0.046, "dopants": {"Al": {"effective_coordination_number": 3.93, "oxygen_bond_angstrom": 1.769, "share_of_its_oxygens_on_Si": 0.43, "share_of_its_oxygens_on_Hf": 0.43}, "Sr": {"effective_coordination_number": 4.62, "oxygen_bond_angstrom": 2.518, "share_of_its_oxygens_on_Si": 0.64, "share_of_its_oxygens_on_Hf": 0.32}}, "Si_O_Si_bridges": 41, "oxygens_on_one_Si": 14, "O_O_bonds": 0}, "structure_from_the_learned_potentials": {"cell_angstrom": [10.5, 10.5, 29.0], "elements": "O O Si O O Si O Si Si O O O Si O O O O O O O O O O Si O O O O O Si Si O Si Si O O O O Si O O O O Si Si O Si Si Si O O Si Si O Si O O O Si O O O Si O Si O O Si O O O Si O O Hf O O O Hf O Hf O O O O O O Hf O O Hf O O O O O Hf O Hf O Hf O Hf O Hf Hf O Hf Hf Hf O Hf O O Hf O O Hf O Hf O Hf O O O O O O O O Hf Hf O Hf O O O O Hf O Hf O O O O Sr O O Sr O Al Sr O Sr Al O O O O Sr Sr", "tags": "10111001000001111011110001100110010111100010001010000010110100100001101012122121121112211211112112221122221222212121212211221221111211122221121211111111111111111", "positions_angstrom": [[6.75, 7.192, 11.379], [4.267, 9.809, 8.828], [2.354, 2.791, 10.669], [10.038, 3.784, 13.606], [0.884, 2.788, 11.436], [1.011, 0.326, 6.78], [6.202, 9.382, 6.907], [7.573, 0.218, 12.351], [4.406, 6.244, 7.249], [1.91, 1.123, 5.679], [3.037, 5.492, 7.64], [6.726, 3.792, 5.22], [10.164, 8.204, 6.668], [1.245, 6.665, 9.82], [8.075, 9.47, 11.33], [3.23, 6.37, 11.551], [8.934, 3.79, 11.268], [7.624, 4.59, 7.638], [2.487, 9.39, 10.631], [4.655, 6.264, 14.004], [2.692, 1.348, 9.974], [3.487, 3.112, 11.748], [8.337, 10.475, 7.898], [10.288, 6.881, 9.209], [7.386, 8.302, 8.946], [2.102, 3.875, 9.436], [6.242, 10.254, 13.131], [5.408, 3.419, 7.501], [9.9, 5.67, 8.203], [1.779, 9.402, 12.127], [7.862, 6.258, 16.248], [10.489, 1.35, 7.486], [3.357, 1.663, 6.206], [1.676, 6.5, 11.37], [8.288, 2.269, 6.566], [0.573, 5.382, 11.897], [1.146, 7.855, 12.193], [4.557, 4.649, 16.205], [7.771, 8.053, 10.51], [9.252, 4.658, 5.716], [2.946, 2.609, 7.487], [0.332, 9.541, 6.055], [2.904, 9.477, 13.303], [2.288, 4.052, 7.815], [7.985, 3.82, 6.248], [8.599, 2.178, 9.202], [7.901, 2.798, 10.503], [4.647, 9.438, 7.287], [2.802, 10.367, 9.367], [0.233, 6.815, 6.033], [1.908, 10.267, 8.005], [6.268, 4.406, 8.491], [8.918, 1.454, 7.804], [4.84, 5.424, 5.883], [9.998, 4.806, 14.885], [10.433, 8.205, 8.282], [0.709, 0.055, 12.307], [6.614, 3.785, 9.976], [7.622, 9.087, 7.561], [9.21, 7.208, 10.408], [4.16, 0.255, 6.434], [5.475, 5.844, 8.458], [10.394, 3.905, 12.026], [4.175, 7.852, 7.039], [10.364, 5.351, 6.671], [8.543, 8.26, 6.508], [1.026, 4.237, 6.814], [4.832, 6.137, 15.588], [6.365, 6.716, 15.901], [4.233, 2.712, 5.29], [7.33, 1.609, 11.435], [5.255, 3.833, 5.905], [2.783, 7.544, 19.489], [6.668, 0.739, 23.72], [6.986, 2.466, 19.703], [6.672, 4.238, 23.73], [1.417, 0.736, 23.721], [8.315, 9.59, 18.133], [2.713, 9.479, 23.352], [0.378, 9.471, 18.123], [6.814, 5.923, 19.661], [9.438, 2.486, 21.961], [0.379, 0.755, 20.076], [5.723, 9.438, 18.021], [5.262, 6.001, 18.369], [9.11, 7.738, 23.773], [6.716, 5.985, 21.768], [4.484, 4.046, 18.144], [8.107, 0.716, 20.011], [6.713, 9.488, 21.763], [4.399, 7.899, 18.285], [0.506, 2.33, 17.967], [0.305, 7.784, 20.129], [5.556, 7.826, 20.124], [6.718, 2.495, 21.766], [0.13, 6.047, 18.183], [9.524, 4.184, 18.408], [1.465, 5.982, 21.768], [2.715, 2.482, 23.354], [6.669, 7.74, 23.722], [6.931, 9.514, 19.67], [8.117, 4.354, 19.909], [7.965, 9.485, 23.347], [4.185, 9.481, 21.961], [0.051, 0.736, 22.247], [7.966, 2.484, 23.351], [2.875, 0.756, 19.79], [7.966, 5.985, 23.354], [2.714, 5.98, 23.356], [0.05, 7.735, 22.248], [3.858, 7.732, 23.779], [4.39, 0.735, 18.055], [3.863, 4.231, 23.78], [8.468, 2.495, 18.299], [5.299, 7.733, 22.251], [10.418, 9.132, 14.529], [4.188, 5.983, 21.968], [9.508, 0.702, 18.479], [1.417, 7.732, 23.724], [0.054, 4.236, 22.251], [3.13, 9.53, 18.001], [1.772, 9.528, 19.597], [9.11, 0.733, 23.772], [9.437, 9.486, 21.955], [2.784, 4.475, 19.308], [3.858, 0.727, 23.774], [1.468, 2.492, 21.767], [9.309, 0.934, 16.434], [0.323, 4.148, 20.046], [5.591, 0.697, 20.016], [1.492, 5.999, 19.698], [5.304, 4.235, 22.255], [3.191, 2.435, 17.94], [1.825, 2.452, 19.53], [5.76, 2.468, 18.092], [4.19, 2.485, 21.967], [1.464, 9.483, 21.765], [9.113, 4.234, 23.774], [5.299, 0.733, 22.248], [8.05, 7.564, 19.602], [9.564, 7.912, 18.317], [1.421, 4.235, 23.729], [7.936, 5.415, 17.654], [9.438, 5.985, 21.964], [0.466, 6.048, 14.753], [9.436, 7.461, 13.268], [8.699, 0.556, 13.465], [8.443, 5.428, 14.948], [1.796, 8.007, 15.282], [3.891, 7.229, 16.408], [0.075, 2.095, 16.175], [4.85, 8.26, 12.484], [0.959, 1.419, 14.836], [5.002, 4.926, 11.943], [10.411, 0.24, 13.898], [4.722, 0.692, 16.119], [10.107, 3.84, 16.201], [5.551, 4.144, 20.088], [8.784, 7.559, 16.458], [7.187, 10.341, 15.772], [3.39, 1.266, 14.196]]}, "structure_after_r2SCAN": {"cell_angstrom": [10.5, 10.5, 29.0], "elements": "O O Si O O Si O Si Si O O O Si O O O O O O O O O O Si O O O O O Si Si O Si Si O O O O Si O O O O Si Si O Si Si Si O O Si Si O Si O O O Si O O O Si O Si O O Si O O O Si O O Hf O O O Hf O Hf O O O O O O Hf O O Hf O O O O O Hf O Hf O Hf O Hf O Hf Hf O Hf Hf Hf O Hf O O Hf O O Hf O Hf O Hf O O O O O O O O Hf Hf O Hf O O O O Hf O Hf O O O O Sr O O Sr O Al Sr O Sr Al O O O O Sr Sr", "tags": "10111001000001111011110001100110010111100010001010000010110100100001101012122121121112211211112112221122221222212121212211221221111211122221121211111111111111111", "positions_angstrom": [[6.783, 7.198, 11.388], [4.267, 9.809, 8.828], [2.309, 2.717, 10.63], [10.136, 3.649, 13.484], [0.788, 2.666, 11.253], [1.011, 0.326, 6.78], [6.202, 9.382, 6.907], [7.532, 0.196, 12.226], [4.406, 6.244, 7.249], [1.91, 1.123, 5.679], [3.037, 5.492, 7.64], [6.726, 3.792, 5.22], [10.164, 8.204, 6.668], [1.26, 6.634, 9.746], [8.099, 9.498, 11.218], [3.253, 6.308, 11.386], [8.887, 3.781, 11.24], [7.624, 4.59, 7.638], [2.473, 9.308, 10.582], [4.606, 6.082, 13.736], [2.726, 1.299, 9.957], [3.365, 3.011, 11.794], [8.337, 10.475, 7.898], [10.288, 6.881, 9.209], [7.386, 8.302, 8.946], [2.15, 3.856, 9.437], [6.22, 10.168, 12.993], [5.408, 3.419, 7.501], [9.9, 5.67, 8.203], [1.72, 9.298, 12.058], [7.76, 6.037, 15.952], [10.489, 1.35, 7.486], [3.357, 1.663, 6.206], [1.694, 6.421, 11.283], [8.288, 2.269, 6.566], [0.611, 5.271, 11.772], [1.141, 7.738, 12.13], [4.439, 4.406, 15.876], [7.782, 8.049, 10.494], [9.252, 4.658, 5.716], [2.946, 2.609, 7.487], [0.332, 9.541, 6.055], [2.827, 9.42, 13.239], [2.288, 4.052, 7.815], [7.985, 3.82, 6.248], [8.599, 2.178, 9.202], [7.865, 2.786, 10.478], [4.647, 9.438, 7.287], [2.796, 10.318, 9.36], [0.233, 6.815, 6.033], [1.908, 10.267, 8.005], [6.268, 4.406, 8.491], [8.918, 1.454, 7.804], [4.84, 5.424, 5.883], [9.993, 4.699, 14.72], [10.433, 8.205, 8.282], [0.616, -0.072, 12.144], [6.588, 3.771, 9.96], [7.622, 9.087, 7.561], [9.219, 7.195, 10.406], [4.16, 0.255, 6.434], [5.475, 5.844, 8.458], [10.392, 3.823, 11.903], [4.175, 7.852, 7.039], [10.364, 5.351, 6.671], [8.543, 8.26, 6.508], [1.026, 4.237, 6.814], [4.722, 5.91, 15.307], [6.258, 6.466, 15.628], [4.233, 2.712, 5.29], [7.227, 1.6, 11.359], [5.255, 3.833, 5.905], [2.681, 7.316, 19.14], [6.578, 0.498, 23.371], [6.891, 2.236, 19.358], [6.581, 3.998, 23.381], [1.326, 0.496, 23.372], [8.237, 9.374, 17.793], [2.622, 9.239, 23.003], [0.307, 9.205, 17.738], [6.716, 5.693, 19.321], [9.348, 2.246, 21.612], [0.287, 0.492, 19.734], [5.626, 9.208, 17.685], [5.162, 5.765, 18.036], [9.019, 7.498, 23.424], [6.626, 5.745, 21.42], [4.385, 3.809, 17.817], [8.012, 0.488, 19.666], [6.622, 9.248, 21.414], [4.312, 7.667, 17.964], [0.434, 2.104, 17.686], [0.206, 7.568, 19.784], [5.458, 7.593, 19.778], [6.627, 2.255, 21.418], [0.023, 5.828, 17.872], [9.426, 3.969, 18.125], [1.374, 5.742, 21.42], [2.624, 2.242, 23.005], [6.578, 7.499, 23.373], [6.842, 9.287, 19.323], [8.012, 4.125, 19.605], [7.874, 9.245, 22.998], [4.094, 9.241, 21.612], [-0.04, 0.496, 21.898], [7.875, 2.244, 23.002], [2.777, 0.504, 19.446], [7.875, 5.745, 23.005], [2.623, 5.74, 23.007], [-0.04, 7.495, 21.899], [3.768, 7.492, 23.43], [4.294, 0.5, 17.727], [3.772, 3.991, 23.432], [8.384, 2.275, 17.978], [5.209, 7.493, 21.902], [10.288, 9.057, 14.355], [4.097, 5.743, 21.619], [9.426, 0.482, 18.143], [1.326, 7.492, 23.375], [-0.037, 3.996, 21.902], [3.018, 9.288, 17.626], [1.67, 9.288, 19.249], [9.019, 0.493, 23.423], [9.346, 9.246, 21.606], [2.688, 4.253, 18.972], [3.767, 0.487, 23.425], [1.377, 2.252, 21.418], [9.277, 0.775, 16.112], [0.241, 3.924, 19.729], [5.493, 0.467, 19.674], [1.402, 5.769, 19.359], [5.214, 3.995, 21.906], [3.098, 2.204, 17.623], [1.752, 2.224, 19.216], [5.675, 2.243, 17.746], [4.099, 2.245, 21.618], [1.373, 9.243, 21.416], [9.022, 3.993, 23.425], [5.208, 0.493, 21.9], [7.945, 7.346, 19.269], [9.456, 7.683, 17.988], [1.33, 3.995, 23.38], [7.839, 5.204, 17.36], [9.347, 5.745, 21.616], [0.414, 5.978, 14.657], [9.391, 7.33, 13.174], [8.645, 0.591, 13.326], [8.395, 5.206, 14.684], [1.663, 8.114, 15.34], [3.771, 6.987, 16.113], [0.029, 1.959, 15.914], [4.774, 8.176, 12.386], [0.946, 1.3, 14.609], [4.945, 4.791, 11.801], [10.328, 0.16, 13.731], [4.647, 0.503, 15.812], [10.063, 3.696, 16.007], [5.45, 3.908, 19.74], [8.669, 7.347, 16.132], [7.098, 10.278, 15.459], [3.332, 1.272, 13.942]]}, "run_times": ["melt and quench of 2 cells with the learned potential PET-MAD, 64 runs (161 atoms): 2,512 to 5,317 s each on 4 vCPUs (AMD EPYC, Intel Xeon).", "r²SCAN relaxation, 128 runs (161 atoms): 124 to 1,238 s each on 16 vCPUs (AMD EPYC, Intel Xeon).", "HSE06 single point, 4 runs (161 atoms): 548 to 778 s each on 16 vCPUs (AMD EPYC, Intel Xeon)."]}